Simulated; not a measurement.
{"formula": "Zn2InGa9", "space_group": "I4_1/amd", "property": "optical response and colour of a metal", "method": {"name": "r²SCAN", "program": "dft", "known_error": "In our tests on 21 metals, its reflectance near 633 nm missed the measured one by 4 percentage points in the median, but by 19 to 28 in copper, TiN and AuAl₂, and in an earlier test by 38 in VN."}, "notes": ["The spectrum is that of independent particles, without local fields or spin–orbit coupling. The free electrons' damping isn't calculated, but taken as 0.1 eV. The transitions between bands are smeared by 0.1 eV, and their lifetimes, which would smooth peaks and dips, are left out.", "A reflectance is a flat surface's at normal incidence, and the colour is that of its mirror reflection in daylight. They and ε are means over polarisations. The film is free-standing and has that mean ε, and the sunlight is AM1.5G. The sphere is far smaller than the wavelength, and a value for a range is a mean over photon energy.", "The lowest plasmon is taken as the first energy at which ε₁ rises through zero with an ε₂ under 2, or under 5 if that zero is sharp. The strongest peak of energy loss can lie far higher. Over 8 eV ε₁ often grazes zero, so the plasmon can be many eV wide, and another zero could have counted. Its energy hasn't been tested against measurement."], "values": {"unscreened_plasma_energy_of_free_electrons_eV": 5.71, "least_unscreened_plasma_energy_over_polarisations_eV": 5.5, "polarisation_of_plasmon_and_onset": "none, as they are those of the mean ε", "lowest_plasmon_eV": 13.19, "interband_onset_eV": null, "reflectance_percent": {"450 nm": 87, "550 nm": 86, "633 nm": 86, "650 nm": 86}, "permittivity_at_633_nm": {"ε1": -47, "ε2": 31}, "interband_ε2": {"0.5 eV": 276, "0.75 eV": 169, "1 eV": 119, "1.25 eV": 82, "1.5 eV": 59, "2 eV": 29, "3 eV": 8.9, "5 eV": 1.7}, "plasmonic_quality_−ε1/ε2_at_633_nm": 1.5, "colour_CIELAB": {"L*": 94, "a*": 0, "b*": 0, "C*": 0}, "sunlight_absorbed_by_an_opaque_piece_percent": 14, "daylight_through_a_10_nm_film_percent": 9, "width_of_hyperbolic_range_eV": 0.0, "absorption_of_a_small_sphere_in_water_um2_per_um3": {"400 to 700 nm": 3.8, "700 to 1350 nm": 1.1}, "mean_interband_ε2_from_800_to_2500_nm": 129}, "structure": {"origin_choice": 2, "cell": {"a": 10.459, "c": 8.202}, "sites": [["Zn", "8c", 0, 0, 0], ["In", "4b", 0, 0.25, 0.375], ["Ga", "4a", 0, 0.75, 0.125], ["Ga", "32i", 0.123, 0.0526, 0.6576]], "relaxed_in": "r²SCAN", "starting_structure": "a calculated one from the Alexandria database"}, "ground_state": {"method": "r²SCAN", "program": "dft", "energy_above_hull_meV_per_atom": 109, "magnetic_order": "none"}, "notes_on_the_results": {"notes": ["The free electrons' plasma energy is 5.71 eV (5.5 across c and 6.1 along c). With the transitions between bands, the lowest plasmon lies at 13.19 eV, where the mean ε₁ rises through zero and ε₂, with the free electrons' part, is 0.17.", "The mean ε₂ of the transitions between bands is already over 1 at 0.3 eV, the lowest energy that is looked at, so no onset is given. A clear window, in which it stays under 1 just above the plasmon, is looked for only where the plasmon lies under 5 eV.", "At 633 nm, depending on the polarisation, it reflects 85% across c and 89% along c, a contrast of 4 points.", "The absorption of a small sphere of it in water has no strong, clear peak between 0.5 and 5 eV, but rises to 40 μm² per μm³ by 5 eV. The sphere's plasmon needs ε₁ near −3.5 and a small ε₂."]}, "run_times": {"this_property": ["r²SCAN single point with independent-particle optics (24 atoms, 192 k-points, 48-point k-mesh for the optics, 286 bands, k·p interpolation between the k-points): 91 s on 16 vCPUs (Intel Xeon)."]}}